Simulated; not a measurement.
{"material": "P4/nmm LaOF(001) on P4/mmm TiAl(110)", "what": "A dielectric film's permittivity, and the inverse capacitance of its ideal interface, calculated in r²SCAN+rVV10", "check_against_measurements": "The interface capacitance from this method failed its check against measurements, so it is only an ideal, abrupt interface's and shouldn't be taken for a real device's. On six measured capacitors it did worse than guessing, being about 60 m²/F too low for two of amorphous Al₂O₃, for which sapphire stood in, and from 7 too low to 9 too high for the others. The permittivities were far better than guessing, but also missed the bars that were set beforehand: the static one through a few crystals with soft modes, and the electronic one narrowly.", "cell": {"method": "Both lattices are from r²SCAN+rVV10 in VASP, and the electrode is strained to fit the film. This is the pair's smallest fit, whose faces needn't be those that would grow. The learned potential PET-MAD, with D3's dispersion, relaxed 32 placings and chose the endings and how the two lie. r²SCAN+rVV10 in our DFT code then relaxed the stack to 0.01 eV/Å, within any symmetry that it nearly had, and with the electrode's last 3 Å held where that potential left it. The DFT runs have no spin. It wasn't searched for unstable modes, and nothing tests whether the two would react.", "film": {"bulk_lattice_lengths_A": [4.059, 4.059, 5.797], "atoms": 24, "thickness_between_outer_atoms_A": 22.3, "plane_at_the_interface_before_relaxing": "1 F"}, "electrode": {"bulk_lattice_lengths_A": [2.806, 2.806, 4.061], "atoms": 10, "thickness_between_outer_atoms_A": 8.0, "plane_at_the_interface_before_relaxing": "1 Ti and 1 Al", "strain_in_the_plane": "+2.3% and −0.1%"}, "shortest_distance_across": "2.00 Å, from the electrode's Ti to the film's F"}, "definitions": "The permittivity is along the film's normal. For a film of thickness t, 1/C per area is t/(ε ε₀) plus this one interface's inverse capacitance, and a capacitor's other interface adds its own. t counts from where the film would begin if all its atoms had the density of its middle, and each Å by which that plane is moved into the film adds 11.29/ε m²/F. A negative value only means that the film acts thinner than t. The added oxide thickness is the same quantity in Å of SiO₂. The electrode's imperfect screening is included. A small part of that, the Fermi level's rise within its bands, was worked out from its levels outside the program. Here t counts from 1.39 Å above the electrode's highest atom. Our DFT code's own output counts t from the input's dielectric_boundary, midway between the two sides, and lacks that small part, so it prints another value.", "with_relaxed_ions": {"method": "r²SCAN+rVV10, on 7×7 k-points with 0.15 eV of Gaussian smearing. A charged sheet over the film draws in 3×10¹² electrons per cm², and the values come from a straight line through the potential's change in the film. The ions relax in its field, at 0 K, with the film free along its normal and in shear but clamped in its plane. Constant forces cancel those that the first relaxation left.", "program": "Our DFT code (PAW, 500 eV)", "known_error": "The permittivity was a median of 4% from measurements at room temperature, on 39 crystals, but four of the five measured above 30 came out 18 to 110% too high. The inverse capacitance failed its check, and in trials on about 40 stacks a thicker film, a tighter relaxation or an electrode's finer k-mesh moved it by up to 0.8 m²/F, but for one that then fell into another structure.", "warnings": ["Some of these results are doubtful; see the notes after them."], "errors_from_the_lines_bend_and_any_leak_alone": {"permittivity": 0.5, "inverse_capacitance_m2_per_F": 0.6}, "static_permittivity": 10.7, "inverse_interface_capacitance_m2_per_F": 1.1, "added_oxide_thickness_A": 0.4, "notes_on_the_results": {"warnings": ["The gate stack's results may be inaccurate because the permittivity varies by 4.8% near the middle of the film. Use a thicker film of one material."]}}, "with_frozen_ions": {"method": "r²SCAN+rVV10, on 7×7 k-points with 0.15 eV of Gaussian smearing. A charged sheet over the film draws in 3×10¹² electrons per cm², and the values come from a straight line through the potential's change in the film. The ions are frozen.", "program": "Our DFT code (PAW, 500 eV)", "known_error": "The permittivity was 5% too high on average, against 36 measured crystals. This inverse capacitance wasn't compared with measurements. A k-mesh twice as fine moved it by up to 0.3 m²/F on ten electrodes. VASP repeated it within 0.5 on five of the six stacks that had a value in both codes.", "warnings": ["Some of these results are doubtful; see the notes after them."], "errors_from_the_lines_bend_and_any_leak_alone": {"permittivity": 0.06, "inverse_capacitance_m2_per_F": 0.8}, "electronic_permittivity": 3.15, "inverse_interface_capacitance_m2_per_F": -0.7, "added_oxide_thickness_A": -0.3, "notes_on_the_results": {"warnings": ["The gate stack's results may be inaccurate because the permittivity varies by 1.8% near the middle of the film. Use a thicker film of one material."]}}, "bulk_crystal": {"method": "The dielectric response of the film's bulk crystal in r²SCAN+rVV10, along the film's normal, at 0 K and in a fixed cell", "program": "our DFT code", "known_error": "Against measurements, the electronic value was 5% too high on average (41 crystals). The static one was a median of 5% off (43), but up to 60% too high where a mode is soft, and over three times too high in rutile.", "pressure_at_this_lattice_GPa": 0.3, "static_permittivity": 10.7, "electronic_permittivity": 3.15}, "structure": {"about": "As relaxed above. The first 24 atoms are the film's.", "cell_in_the_plane_A": [[4.059, 0.0], [0.0, 4.059]], "symbols": "F La O O La F F La O O La F F La O O La F F La O O La F Ti Al Ti Al Ti Al Ti Al Ti Al", "positions_A": "0.13 4.05 38.28; 4.18 2.02 36.94; 4.18 -0.01 35.53; 2.15 2.02 35.81; 2.15 4.05 34.40; 0.12 -0.01 32.70; 2.15 2.02 32.82; 0.12 2.02 31.11; 0.12 -0.01 29.83; 2.15 2.02 29.87; 2.15 -0.01 28.59; 0.12 -0.01 26.94; 2.15 2.02 26.96; 0.12 2.02 25.30; 0.12 -0.01 24.04; 2.15 2.02 24.05; 2.15 -0.01 22.79; 0.12 -0.01 21.13; 2.15 2.02 21.15; 4.19 2.02 19.50; 0.15 -0.01 18.22; 2.15 2.02 18.27; 2.21 -0.01 17.02; 3.69 2.02 15.96; 3.72 2.02 6.01; 1.69 4.05 6.00; 3.72 4.05 7.96; 1.69 2.02 7.91; 3.72 2.02 9.89; 1.69 4.05 9.91; 3.72 4.05 11.84; 1.69 2.02 11.92; 3.72 2.02 13.96; 1.69 4.05 13.71"}, "run_times": ["structure search with the learned potential PET-MAD and D3 (34 atoms): 129 s on 16 vCPUs (AMD EPYC).", "r²SCAN+rVV10 relaxation of the stack in our DFT code (34 atoms): 121 s on 16 vCPUs (AMD EPYC).", "r²SCAN+rVV10 gating of the stack with frozen ions in our DFT code (34 atoms): 159 s on 16 vCPUs (AMD EPYC).", "r²SCAN+rVV10 gating of the stack with relaxed ions in our DFT code (34 atoms): 568 s on 16 vCPUs (AMD EPYC).", "r²SCAN+rVV10 dielectric response of the bulk crystal in our DFT code (6 atoms): 29 s on 16 vCPUs (AMD EPYC)."]}